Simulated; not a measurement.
{"material": "amorphous Si₀.₉Mg₀.₁O₁.₉ on GaN", "family": "amorphous insulators on GaN and silicon carbide", "design": {"channel": "GaN", "host": "Si", "guest": "Mg", "share": 0.1, "nitrogen": 0}, "what": "one periodic stack of amorphous Si₀.₉Mg₀.₁O₁.₉ and GaN(0001), with two interfaces", "formula": "Ga120Mg4H18N120O89Si38", "method": "Quenched from the melt with the learned potential PET-MAD, and partly relaxed in r²SCAN with the channel's inner planes held. The barriers use this stack's line-up, HSE06 edges for the channel, and dielectric-dependent PBE0 edges for the vibrating glass. The channel is two mirrored halves, whose backs are capped with hydrogen and face each other across a gap.", "check_against_measurements": {"summary": "Barriers for holes were compared with 18 photoemission values from three groups, mostly of simple oxides on GaN. A change of insulator within one group's values was 0.63 eV off, against 1.03 eV for predicting no change, but among the metal oxides alone it was hardly better than predicting no change. Barriers for electrons failed the same check (1.6 eV off, no better than no change), and oxynitrides, the interface's own dipole and the other properties are unchecked.", "properties": {"barrier for holes": {"bar": "missed, with an error in a change of 0.63 eV, where 0.5 was allowed and predicting no change gives 1.03", "least_change_taken_as_resolved": "0.65 eV"}}, "failed": {"barrier for electrons": "an error in a change of 1.63 eV, against a bar of 0.50 and 1.60 for predicting no change"}}, "known_limit": "Against 12 measured cases on GaN and SiC, ten of this method's conduction edges were within about 0.8 eV, as often high as low. MgO's was about 3 eV too low, and that of an oxide of Al and Ti 1.5 eV too high. So a change in the barrier for electrons between insulators was no better than predicting none.", "caveats": ["By our own rule, a cell is partly crystallised if its cations' strongest Bragg peak is over half a perfect crystal's. Glassy ones have 0.15 to 0.4 of it, and some lie between.", "The hybrid's gaps of these glasses can miss those of real films by about 2 eV either way. Silica's is 9.9 eV against a measured 8.9 (Afanas'ev and Stesmans, 2000), and MgO's barriers on GaN are 2.3 eV for holes and 0.1 for electrons, against a measured 1.2 and 2.8 (Supardan and colleagues, 2019)."], "against_photoemission": "This very pair wasn't compared. In the check's SiO₂ on GaN, the barrier for holes is within 0.1 eV of the median of 2 series of measurements (whose values span 1.2 eV). This design may miss by another amount.", "quench_ps": 13.8, "partly_crystallised": false, "strongest_bragg_peak_of_the_cations": 0.232, "barriers_ev": {"electrons": 4.553, "holes": 1.158}, "r2scan_gap_at_one_k_point_ev": 0.819, "largest_force_left_ev_angstrom": 0.084, "structure_from_learned_potential": {"lattice_angstrom": [[9.567, 5.524, 0.0], [-9.567, 5.524, 0.0], [0.0, 0.0, 48.474]], "sites_fractional": [["Ga", 0.0086, 0.5008, 0.5792], ["Ga", 0.1738, 0.8379, 0.5797], ["Ga", 0.0028, 0.0029, 0.5749], ["Ga", 0.1698, 0.3335, 0.5754], ["Ga", 0.3397, 0.6739, 0.5807], ["Ga", 0.3385, 0.1747, 0.5768], ["Ga", 0.5108, 0.5078, 0.5769], ["Ga", 0.6722, 0.845, 0.5776], ["Ga", 0.5067, 0.0072, 0.581], ["Ga", 0.6743, 0.3354, 0.5805], ["Ga", 0.8465, 0.6722, 0.5835], ["Ga", 0.8393, 0.1684, 0.5759], ["N", 0.1728, 0.6717, 0.5666], ["N", 0.3388, 0.0046, 0.5668], ["N", 0.1717, 0.1689, 0.5634], ["N", 0.3386, 0.5054, 0.5666], ["N", 0.5025, 0.8404, 0.5659], ["N", 0.5095, 0.3379, 0.5655], ["N", 0.6804, 0.6774, 0.5662], ["N", 0.8377, 0.0044, 0.5625], ["N", 0.6697, 0.1691, 0.5659], ["N", 0.8391, 0.5028, 0.5676], ["N", 0.0058, 0.8325, 0.5663], ["N", 0.0063, 0.3366, 0.563], ["Ga", 0.1675, 0.6672, 0.526], ["Ga", 0.3341, 0.9998, 0.5258], ["Ga", 0.1671, 0.1668, 0.5239], ["Ga", 0.3342, 0.5017, 0.5254], ["Ga", 0.5003, 0.8347, 0.5256], ["Ga", 0.502, 0.3339, 0.5252], ["Ga", 0.6704, 0.6693, 0.5258], ["Ga", 0.8332, 0.0004, 0.5237], ["Ga", 0.6662, 0.1667, 0.5255], ["Ga", 0.8338, 0.5006, 0.5264], ["Ga", 0.9999, 0.8312, 0.5257], ["Ga", 0.0003, 0.3339, 0.524], ["N", 0.0, 0.5, 0.512], ["N", 0.1667, 0.8333, 0.512], ["N", 0.0, 0.0, 0.512], ["N", 0.1667, 0.3333, 0.512], ["N", 0.3333, 0.6667, 0.512], ["N", 0.3333, 0.1667, 0.512], ["N", 0.5, 0.5, 0.512], ["N", 0.6667, 0.8333, 0.512], ["N", 0.5, 0.0, 0.512], ["N", 0.6667, 0.3333, 0.512], ["N", 0.8333, 0.6667, 0.512], ["N", 0.8333, 0.1667, 0.512], ["Ga", 0.0, 0.5, 0.4717], ["Ga", 0.1667, 0.8333, 0.4717], ["Ga", 0.0, 0.0, 0.4717], ["Ga", 0.1667, 0.3333, 0.4717], ["Ga", 0.3333, 0.6667, 0.4717], ["Ga", 0.3333, 0.1667, 0.4717], ["Ga", 0.5, 0.5, 0.4717], ["Ga", 0.6667, 0.8333, 0.4717], ["Ga", 0.5, 0.0, 0.4717], ["Ga", 0.6667, 0.3333, 0.4717], ["Ga", 0.8333, 0.6667, 0.4717], ["Ga", 0.8333, 0.1667, 0.4717], ["N", 0.1667, 0.6667, 0.4585], ["N", 0.3333, 1.0, 0.4585], ["N", 0.1667, 0.1667, 0.4585], ["N", 0.3333, 0.5, 0.4585], ["N", 0.5, 0.8333, 0.4585], ["N", 0.5, 0.3333, 0.4585], ["N", 0.6667, 0.6667, 0.4585], ["N", 0.8333, 1.0, 0.4585], ["N", 0.6667, 0.1667, 0.4585], ["N", 0.8333, 0.5, 0.4585], ["N", 0.0, 0.8333, 0.4585], ["N", 1.0, 0.3333, 0.4585], ["Ga", 0.1667, 0.6667, 0.4181], ["Ga", 0.3333, 1.0, 0.4181], ["Ga", 0.1667, 0.1667, 0.4181], ["Ga", 0.3333, 0.5, 0.4181], ["Ga", 0.5, 0.8333, 0.4181], ["Ga", 0.5, 0.3333, 0.4181], ["Ga", 0.6667, 0.6667, 0.4181], ["Ga", 0.8333, 1.0, 0.4181], ["Ga", 0.6667, 0.1667, 0.4181], ["Ga", 0.8333, 0.5, 0.4181], ["Ga", 0.0, 0.8333, 0.4181], ["Ga", 1.0, 0.3333, 0.4181], ["N", 0.0, 0.5, 0.4049], ["N", 0.1667, 0.8333, 0.4049], ["N", 0.0, 0.0, 0.4049], ["N", 0.1667, 0.3333, 0.4049], ["N", 0.3333, 0.6667, 0.4049], ["N", 0.3333, 0.1667, 0.4049], ["N", 0.5, 0.5, 0.4049], ["N", 0.6667, 0.8333, 0.4049], ["N", 0.5, 0.0, 0.4049], ["N", 0.6667, 0.3333, 0.4049], ["N", 0.8333, 0.6667, 0.4049], ["N", 0.8333, 0.1667, 0.4049], ["Ga", 0.0, 0.5, 0.3645], ["Ga", 0.1667, 0.8333, 0.3645], ["Ga", 0.0, 0.0, 0.3645], ["Ga", 0.1667, 0.3333, 0.3645], ["Ga", 0.3333, 0.6667, 0.3645], ["Ga", 0.3333, 0.1667, 0.3645], ["Ga", 0.5, 0.5, 0.3645], ["Ga", 0.6667, 0.8333, 0.3645], ["Ga", 0.5, 0.0, 0.3645], ["Ga", 0.6667, 0.3333, 0.3645], ["Ga", 0.8333, 0.6667, 0.3645], ["Ga", 0.8333, 0.1667, 0.3645], ["N", 0.1667, 0.6667, 0.3513], ["N", 0.3333, 1.0, 0.3513], ["N", 0.1667, 0.1667, 0.3513], ["N", 0.3333, 0.5, 0.3513], ["N", 0.5, 0.8333, 0.3513], ["N", 0.5, 0.3333, 0.3513], ["N", 0.6667, 0.6667, 0.3513], ["N", 0.8333, 1.0, 0.3513], ["N", 0.6667, 0.1667, 0.3513], ["N", 0.8333, 0.5, 0.3513], ["N", 0.0, 0.8333, 0.3513], ["N", 1.0, 0.3333, 0.3513], ["H", 0.3333, 1.0, 0.3303], ["H", 0.1667, 0.1667, 0.3303], ["H", 0.3333, 0.5, 0.3303], ["H", 0.5, 0.8333, 0.3303], ["H", 0.6667, 0.6667, 0.3303], ["H", 0.6667, 0.1667, 0.3303], ["H", 0.8333, 0.5, 0.3303], ["H", 0.0, 0.8333, 0.3303], ["H", 1.0, 0.3333, 0.3303], ["Ga", 0.9958, 0.4932, 0.9984], ["Ga", 0.1438, 0.8144, 0.0015], ["Ga", 0.9966, 0.9995, 0.9996], ["Ga", 0.1701, 0.3331, 0.005], ["Ga", 0.335, 0.6773, 0.9999], ["Ga", 0.3452, 0.1527, 0.0006], ["Ga", 0.503, 0.4948, 0.9968], ["Ga", 0.6673, 0.8289, 0.0021], ["Ga", 0.482, 0.9876, 0.9988], ["Ga", 0.668, 0.3314, 0.0007], ["Ga", 0.8459, 0.6693, 0.0007], ["Ga", 0.8249, 0.1597, 0.0004], ["N", 0.1599, 0.6567, 0.0135], ["N", 0.314, 0.9778, 0.0149], ["N", 0.1747, 0.1653, 0.0101], ["N", 0.337, 0.505, 0.0106], ["N", 0.504, 0.8345, 0.0144], ["N", 0.4977, 0.3286, 0.013], ["N", 0.6694, 0.6589, 0.0118], ["N", 0.8336, 0.0007, 0.0144], ["N", 0.6595, 0.1586, 0.0129], ["N", 0.8336, 0.497, 0.0135], ["N", 0.9959, 0.8402, 0.0158], ["N", 0.9981, 0.3269, 0.0119], ["Ga", 0.1658, 0.6655, 0.0536], ["Ga", 0.3313, 0.9967, 0.0543], ["Ga", 0.1675, 0.1643, 0.0534], ["Ga", 0.3362, 0.503, 0.0532], ["Ga", 0.501, 0.8347, 0.054], ["Ga", 0.5001, 0.3334, 0.0533], ["Ga", 0.6675, 0.6652, 0.053], ["Ga", 0.8335, 0.0002, 0.054], ["Ga", 0.6653, 0.165, 0.0532], ["Ga", 0.8334, 0.4997, 0.0536], ["Ga", 0.9997, 0.8343, 0.0549], ["Ga", 0.9982, 0.333, 0.0537], ["N", 0.0, 0.5, 0.0668], ["N", 0.1667, 0.8333, 0.0668], ["N", 0.0, 0.0, 0.0668], ["N", 0.1667, 0.3333, 0.0668], ["N", 0.3333, 0.6667, 0.0668], ["N", 0.3333, 0.1667, 0.0668], ["N", 0.5, 0.5, 0.0668], ["N", 0.6667, 0.8333, 0.0668], ["N", 0.5, 0.0, 0.0668], ["N", 0.6667, 0.3333, 0.0668], ["N", 0.8333, 0.6667, 0.0668], ["N", 0.8333, 0.1667, 0.0668], ["Ga", 0.0, 0.5, 0.1072], ["Ga", 0.1667, 0.8333, 0.1072], ["Ga", 0.0, 0.0, 0.1072], ["Ga", 0.1667, 0.3333, 0.1072], ["Ga", 0.3333, 0.6667, 0.1072], ["Ga", 0.3333, 0.1667, 0.1072], ["Ga", 0.5, 0.5, 0.1072], ["Ga", 0.6667, 0.8333, 0.1072], ["Ga", 0.5, 0.0, 0.1072], ["Ga", 0.6667, 0.3333, 0.1072], ["Ga", 0.8333, 0.6667, 0.1072], ["Ga", 0.8333, 0.1667, 0.1072], ["N", 0.1667, 0.6667, 0.1204], ["N", 0.3333, 1.0, 0.1204], ["N", 0.1667, 0.1667, 0.1204], ["N", 0.3333, 0.5, 0.1204], ["N", 0.5, 0.8333, 0.1204], ["N", 0.5, 0.3333, 0.1204], ["N", 0.6667, 0.6667, 0.1204], ["N", 0.8333, 1.0, 0.1204], ["N", 0.6667, 0.1667, 0.1204], ["N", 0.8333, 0.5, 0.1204], ["N", 0.0, 0.8333, 0.1204], ["N", 1.0, 0.3333, 0.1204], ["Ga", 0.1667, 0.6667, 0.1607], ["Ga", 0.3333, 1.0, 0.1607], ["Ga", 0.1667, 0.1667, 0.1607], ["Ga", 0.3333, 0.5, 0.1607], ["Ga", 0.5, 0.8333, 0.1607], ["Ga", 0.5, 0.3333, 0.1607], ["Ga", 0.6667, 0.6667, 0.1607], ["Ga", 0.8333, 1.0, 0.1607], ["Ga", 0.6667, 0.1667, 0.1607], ["Ga", 0.8333, 0.5, 0.1607], ["Ga", 0.0, 0.8333, 0.1607], ["Ga", 1.0, 0.3333, 0.1607], ["N", 0.0, 0.5, 0.1739], ["N", 0.1667, 0.8333, 0.1739], ["N", 0.0, 0.0, 0.1739], ["N", 0.1667, 0.3333, 0.1739], ["N", 0.3333, 0.6667, 0.1739], ["N", 0.3333, 0.1667, 0.1739], ["N", 0.5, 0.5, 0.1739], ["N", 0.6667, 0.8333, 0.1739], ["N", 0.5, 0.0, 0.1739], ["N", 0.6667, 0.3333, 0.1739], ["N", 0.8333, 0.6667, 0.1739], ["N", 0.8333, 0.1667, 0.1739], ["Ga", 0.0, 0.5, 0.2143], ["Ga", 0.1667, 0.8333, 0.2143], ["Ga", 0.0, 0.0, 0.2143], ["Ga", 0.1667, 0.3333, 0.2143], ["Ga", 0.3333, 0.6667, 0.2143], ["Ga", 0.3333, 0.1667, 0.2143], ["Ga", 0.5, 0.5, 0.2143], ["Ga", 0.6667, 0.8333, 0.2143], ["Ga", 0.5, 0.0, 0.2143], ["Ga", 0.6667, 0.3333, 0.2143], ["Ga", 0.8333, 0.6667, 0.2143], ["Ga", 0.8333, 0.1667, 0.2143], ["N", 0.1667, 0.6667, 0.2275], ["N", 0.3333, 1.0, 0.2275], ["N", 0.1667, 0.1667, 0.2275], ["N", 0.3333, 0.5, 0.2275], ["N", 0.5, 0.8333, 0.2275], ["N", 0.5, 0.3333, 0.2275], ["N", 0.6667, 0.6667, 0.2275], ["N", 0.8333, 1.0, 0.2275], ["N", 0.6667, 0.1667, 0.2275], ["N", 0.8333, 0.5, 0.2275], ["N", 0.0, 0.8333, 0.2275], ["N", 1.0, 0.3333, 0.2275], ["H", 0.3333, 1.0, 0.2486], ["H", 0.1667, 0.1667, 0.2486], ["H", 0.3333, 0.5, 0.2486], ["H", 0.5, 0.8333, 0.2486], ["H", 0.6667, 0.6667, 0.2486], ["H", 0.6667, 0.1667, 0.2486], ["H", 0.8333, 0.5, 0.2486], ["H", 0.0, 0.8333, 0.2486], ["H", 1.0, 0.3333, 0.2486], ["O", 0.976, 0.9887, 0.6114], ["Si", 0.3672, 0.8969, 0.8316], ["Si", 0.8743, 0.8056, 0.7793], ["O", 0.007, 0.8606, 0.8009], ["O", 0.7799, 0.5068, 0.814], ["O", 0.0175, 0.8299, 0.659], ["O", 0.8748, 0.9633, 0.6589], ["Si", 0.4399, 0.779, 0.8846], ["O", 0.3002, 0.6048, 0.6671], ["O", 0.1561, 0.7234, 0.933], ["O", 0.3458, 0.2467, 0.6959], ["O", 0.4413, 0.0935, 0.9719], ["O", 0.5012, 0.0294, 0.8169], ["O", 0.6421, 0.056, 0.7698], ["O", 0.0424, 0.3792, 0.8061], ["O", 0.2605, 0.7583, 0.7032], ["Si", 0.6009, 0.7525, 0.8093], ["Si", 0.817, 0.9701, 0.9517], ["O", 0.6256, 0.4623, 0.913], ["Mg", 0.3177, 0.0351, 0.6377], ["O", 0.565, 0.2603, 0.7156], ["Si", 0.0444, 0.447, 0.7767], ["Si", 0.022, 0.9724, 0.6694], ["O", 0.6965, 0.9174, 0.6133], ["O", 0.0533, 0.9656, 0.8517], ["O", 0.1477, 0.2661, 0.7216], ["O", 0.8672, 0.2008, 0.6125], ["Mg", 0.7821, 0.4867, 0.6487], ["O", 0.1982, 0.5798, 0.7723], ["Si", 0.759, 0.1315, 0.9277], ["O", 0.322, 0.1888, 0.6145], ["O", 0.1859, 0.8493, 0.6195], ["O", 0.4633, 0.6762, 0.7891], ["O", 0.7727, 0.7448, 0.6234], ["Si", 0.7704, 0.5783, 0.8991], ["Si", 0.3228, 0.3349, 0.7208], ["O", 0.0933, 0.648, 0.6607], ["O", 0.4483, 0.1067, 0.7575], ["Si", 0.9871, 0.277, 0.8865], ["O", 0.8008, 0.5158, 0.871], ["O", 0.7231, 0.7432, 0.794], ["O", 0.8382, 0.407, 0.6766], ["Si", 0.6957, 0.7639, 0.8653], ["O", 0.294, 0.5831, 0.9378], ["O", 0.245, 0.9354, 0.8314], ["O", 0.9664, 0.9973, 0.9621], ["Si", 0.0764, 0.8646, 0.8305], ["O", 0.8988, 0.2284, 0.7049], ["O", 0.3225, 0.6122, 0.8838], ["Si", 0.7938, 0.5072, 0.7803], ["O", 0.6493, 0.5424, 0.6618], ["O", 0.5873, 0.7893, 0.8865], ["O", 0.4371, 0.242, 0.9334], ["O", 0.8573, 0.251, 0.907], ["Si", 0.6178, 0.1862, 0.6386], ["O", 0.5341, 0.5158, 0.6134], ["Mg", 0.4487, 0.5123, 0.6769], ["O", 0.7776, 0.9964, 0.921], ["O", 0.3965, 0.4948, 0.7141], ["Si", 0.0119, 0.3197, 0.625], ["O", 0.7781, 0.194, 0.8152], ["Si", 0.454, 0.1929, 0.6906], ["Si", 0.9608, 0.0393, 0.855], ["Si", 0.1807, 0.6185, 0.6841], ["O", 0.9793, 0.1371, 0.8282], ["O", 0.9176, 0.4751, 0.7738], ["O", 0.7132, 0.153, 0.6595], ["Si", 0.4966, 0.9912, 0.7529], ["O", 0.5454, 0.6941, 0.6526], ["O", 0.5651, 0.6952, 0.8405], ["Si", 0.5182, 0.2693, 0.748], ["O", 0.8883, 0.6034, 0.9224], ["O", 0.6092, 0.1221, 0.93], ["O", 0.991, 0.7197, 0.9719], ["O", 0.1363, 0.2811, 0.6148], ["Si", 0.4012, 0.9005, 0.6949], ["O", 0.7545, 0.7125, 0.8936], ["Si", 0.3376, 0.7091, 0.7849], ["O", 0.9977, 0.3052, 0.6579], ["Si", 0.4202, 0.7304, 0.648], ["O", 0.5026, 0.0585, 0.6193], ["O", 0.3601, 0.0204, 0.6872], ["O", 0.3561, 0.7953, 0.9698], ["Si", 0.0553, 0.7376, 0.6391], ["O", 0.8486, 0.6573, 0.7658], ["O", 0.0635, 0.4741, 0.6135], ["Si", 0.9368, 0.2572, 0.8264], ["O", 0.6866, 0.8365, 0.965], ["Mg", 0.9992, 0.0536, 0.7319], ["O", 0.3261, 0.3775, 0.6521], ["O", 0.1179, 0.3903, 0.9038], ["Si", 0.5447, 0.2022, 0.9477], ["O", 0.6734, 0.332, 0.9633], ["O", 0.0114, 0.7019, 0.8403], ["O", 0.5117, 0.9641, 0.72], ["Si", 0.6467, 0.0523, 0.8036], ["O", 0.3877, 0.3, 0.748], ["O", 0.414, 0.8347, 0.9147], ["Si", 0.0006, 0.6258, 0.9454], ["O", 0.0166, 0.3368, 0.7522], ["O", 0.3747, 0.7265, 0.617], ["Si", 0.4832, 0.4083, 0.9297], ["Si", 0.8407, 0.6032, 0.8418], ["O", 0.8001, 0.9322, 0.8598], ["O", 0.955, 0.3244, 0.8572], ["Si", 0.2401, 0.2436, 0.635], ["Si", 0.2791, 0.5007, 0.9085], ["O", 0.3817, 0.841, 0.7644], ["O", 0.4586, 0.8715, 0.6659], ["O", 0.0121, 0.1464, 0.8815], ["O", 0.3674, 0.4213, 0.9117], ["O", 0.307, 0.7513, 0.8148], ["Si", 0.8291, 0.9166, 0.6272], ["O", 0.9898, 0.4901, 0.9609], ["O", 0.9238, 0.631, 0.6197], ["O", 0.4116, 0.8688, 0.8617], ["O", 0.785, 0.7096, 0.8444], ["O", 0.1615, 0.0973, 0.6531], ["Si", 0.0462, 0.3388, 0.7199], ["Si", 0.6266, 0.6225, 0.6367], ["O", 0.8135, 0.1257, 0.9614], ["O", 0.107, 0.4884, 0.7051], ["O", 0.9069, 0.9294, 0.7591], ["O", 0.4949, 0.4767, 0.9599], ["O", 0.6957, 0.3287, 0.6197], ["O", 0.656, 0.9184, 0.8117], ["Si", 0.3078, 0.7376, 0.9381], ["Si", 0.8562, 0.2746, 0.6753], ["O", 0.5159, 0.2208, 0.659], ["O", 0.6481, 0.3818, 0.7663], ["O", 0.0402, 0.9877, 0.7011]]}, "structure_after_r2scan": {"lattice_angstrom": [[9.567, 5.524, 0.0], [-9.567, 5.524, 0.0], [0.0, 0.0, 48.474]], "sites_fractional": [["Ga", 0.0077, 0.5007, 0.5794], ["Ga", 0.1731, 0.8376, 0.5802], ["Ga", 0.0014, 0.0024, 0.5753], ["Ga", 0.1692, 0.3333, 0.5758], ["Ga", 0.3393, 0.6737, 0.5809], ["Ga", 0.3373, 0.174, 0.5774], ["Ga", 0.511, 0.5078, 0.5771], ["Ga", 0.6719, 0.8452, 0.5778], ["Ga", 0.506, 0.0067, 0.5814], ["Ga", 0.6731, 0.3348, 0.5809], ["Ga", 0.8457, 0.6714, 0.5833], ["Ga", 0.8387, 0.1684, 0.576], ["N", 0.1724, 0.6717, 0.5667], ["N", 0.3382, 0.0044, 0.567], ["N", 0.1707, 0.1687, 0.5637], ["N", 0.3385, 0.5052, 0.5668], ["N", 0.502, 0.8403, 0.5659], ["N", 0.5084, 0.3371, 0.5657], ["N", 0.6803, 0.678, 0.5662], ["N", 0.8373, 0.0047, 0.5625], ["N", 0.6689, 0.169, 0.566], ["N", 0.8379, 0.5018, 0.5675], ["N", 0.0057, 0.8329, 0.5663], ["N", 0.0064, 0.337, 0.5631], ["Ga", 0.1675, 0.6673, 0.5262], ["Ga", 0.3341, 0.9999, 0.5261], ["Ga", 0.167, 0.1668, 0.5242], ["Ga", 0.3341, 0.5017, 0.5256], ["Ga", 0.5002, 0.8348, 0.5258], ["Ga", 0.5019, 0.3337, 0.5254], ["Ga", 0.6704, 0.6695, 0.5259], ["Ga", 0.8333, 0.0005, 0.5238], ["Ga", 0.666, 0.1667, 0.5257], ["Ga", 0.8336, 0.5004, 0.5265], ["Ga", 0.9999, 0.8313, 0.5258], ["Ga", 0.0005, 0.3339, 0.5242], ["N", 0.0, 0.5, 0.512], ["N", 0.1667, 0.8333, 0.512], ["N", 0.0, 0.0, 0.512], ["N", 0.1667, 0.3333, 0.512], ["N", 0.3333, 0.6667, 0.512], ["N", 0.3333, 0.1667, 0.512], ["N", 0.5, 0.5, 0.512], ["N", 0.6667, 0.8333, 0.512], ["N", 0.5, 0.0, 0.512], ["N", 0.6667, 0.3333, 0.512], ["N", 0.8333, 0.6667, 0.512], ["N", 0.8333, 0.1667, 0.512], ["Ga", 0.0, 0.5, 0.4717], ["Ga", 0.1667, 0.8333, 0.4717], ["Ga", 0.0, 0.0, 0.4717], ["Ga", 0.1667, 0.3333, 0.4717], ["Ga", 0.3333, 0.6667, 0.4717], ["Ga", 0.3333, 0.1667, 0.4717], ["Ga", 0.5, 0.5, 0.4717], ["Ga", 0.6667, 0.8333, 0.4717], ["Ga", 0.5, 0.0, 0.4717], ["Ga", 0.6667, 0.3333, 0.4717], ["Ga", 0.8333, 0.6667, 0.4717], ["Ga", 0.8333, 0.1667, 0.4717], ["N", 0.1667, 0.6667, 0.4585], ["N", 0.3333, 1.0, 0.4585], ["N", 0.1667, 0.1667, 0.4585], ["N", 0.3333, 0.5, 0.4585], ["N", 0.5, 0.8333, 0.4585], ["N", 0.5, 0.3333, 0.4585], ["N", 0.6667, 0.6667, 0.4585], ["N", 0.8333, 1.0, 0.4585], ["N", 0.6667, 0.1667, 0.4585], ["N", 0.8333, 0.5, 0.4585], ["N", 0.0, 0.8333, 0.4585], ["N", 1.0, 0.3333, 0.4585], ["Ga", 0.1667, 0.6667, 0.4181], ["Ga", 0.3333, 1.0, 0.4181], ["Ga", 0.1667, 0.1667, 0.4181], ["Ga", 0.3333, 0.5, 0.4181], ["Ga", 0.5, 0.8333, 0.4181], ["Ga", 0.5, 0.3333, 0.4181], ["Ga", 0.6667, 0.6667, 0.4181], ["Ga", 0.8333, 1.0, 0.4181], ["Ga", 0.6667, 0.1667, 0.4181], ["Ga", 0.8333, 0.5, 0.4181], ["Ga", 0.0, 0.8333, 0.4181], ["Ga", 1.0, 0.3333, 0.4181], ["N", 0.0, 0.5, 0.4049], ["N", 0.1667, 0.8333, 0.4049], ["N", 0.0, 0.0, 0.4049], ["N", 0.1667, 0.3333, 0.4049], ["N", 0.3333, 0.6667, 0.4049], ["N", 0.3333, 0.1667, 0.4049], ["N", 0.5, 0.5, 0.4049], ["N", 0.6667, 0.8333, 0.4049], ["N", 0.5, 0.0, 0.4049], ["N", 0.6667, 0.3333, 0.4049], ["N", 0.8333, 0.6667, 0.4049], ["N", 0.8333, 0.1667, 0.4049], ["Ga", 0.0, 0.5, 0.3645], ["Ga", 0.1667, 0.8333, 0.3645], ["Ga", 0.0, 0.0, 0.3645], ["Ga", 0.1667, 0.3333, 0.3645], ["Ga", 0.3333, 0.6667, 0.3645], ["Ga", 0.3333, 0.1667, 0.3645], ["Ga", 0.5, 0.5, 0.3645], ["Ga", 0.6667, 0.8333, 0.3645], ["Ga", 0.5, 0.0, 0.3645], ["Ga", 0.6667, 0.3333, 0.3645], ["Ga", 0.8333, 0.6667, 0.3645], ["Ga", 0.8333, 0.1667, 0.3645], ["N", 0.1667, 0.6667, 0.3513], ["N", 0.3333, 1.0, 0.3513], ["N", 0.1667, 0.1667, 0.3513], ["N", 0.3333, 0.5, 0.3513], ["N", 0.5, 0.8333, 0.3513], ["N", 0.5, 0.3333, 0.3513], ["N", 0.6667, 0.6667, 0.3513], ["N", 0.8333, 1.0, 0.3513], ["N", 0.6667, 0.1667, 0.3513], ["N", 0.8333, 0.5, 0.3513], ["N", 0.0, 0.8333, 0.3513], ["N", 1.0, 0.3333, 0.3513], ["H", 0.3333, 1.0, 0.3303], ["H", 0.1667, 0.1667, 0.3303], ["H", 0.3333, 0.5, 0.3303], ["H", 0.5, 0.8333, 0.3303], ["H", 0.6667, 0.6667, 0.3303], ["H", 0.6667, 0.1667, 0.3303], ["H", 0.8333, 0.5, 0.3303], ["H", 0.0, 0.8333, 0.3303], ["H", 1.0, 0.3333, 0.3303], ["Ga", 0.9929, 0.4938, 0.9983], ["Ga", 0.1424, 0.8157, 0.001], ["Ga", 0.9918, 0.9988, 0.9989], ["Ga", 0.1675, 0.3336, 0.0043], ["Ga", 0.3312, 0.6782, 0.9999], ["Ga", 0.3413, 0.1532, 0.0004], ["Ga", 0.4988, 0.4947, 0.9972], ["Ga", 0.6635, 0.8286, 0.0019], ["Ga", 0.4769, 0.9871, 0.9981], ["Ga", 0.6641, 0.3317, 0.0004], ["Ga", 0.8437, 0.6699, 0.0006], ["Ga", 0.821, 0.1598, 0.0004], ["N", 0.1566, 0.6571, 0.0137], ["N", 0.312, 0.9789, 0.0151], ["N", 0.1704, 0.1648, 0.01], ["N", 0.3335, 0.5058, 0.011], ["N", 0.5007, 0.8346, 0.0142], ["N", 0.4943, 0.3289, 0.0133], ["N", 0.6669, 0.6594, 0.0118], ["N", 0.8301, 0.0008, 0.0143], ["N", 0.6558, 0.159, 0.0128], ["N", 0.8307, 0.497, 0.0135], ["N", 0.9941, 0.8415, 0.0157], ["N", 0.9952, 0.3269, 0.0118], ["Ga", 0.1654, 0.6657, 0.0536], ["Ga", 0.3311, 0.9968, 0.0542], ["Ga", 0.1671, 0.1642, 0.0531], ["Ga", 0.3355, 0.503, 0.0531], ["Ga", 0.5007, 0.8349, 0.0538], ["Ga", 0.4998, 0.3333, 0.0533], ["Ga", 0.6674, 0.6653, 0.0528], ["Ga", 0.8332, 0.0002, 0.0538], ["Ga", 0.6645, 0.165, 0.053], ["Ga", 0.833, 0.4997, 0.0535], ["Ga", 0.9997, 0.8347, 0.0546], ["Ga", 0.9978, 0.3329, 0.0535], ["N", 0.0, 0.5, 0.0668], ["N", 0.1667, 0.8333, 0.0668], ["N", 0.0, 0.0, 0.0668], ["N", 0.1667, 0.3333, 0.0668], ["N", 0.3333, 0.6667, 0.0668], ["N", 0.3333, 0.1667, 0.0668], ["N", 0.5, 0.5, 0.0668], ["N", 0.6667, 0.8333, 0.0668], ["N", 0.5, 0.0, 0.0668], ["N", 0.6667, 0.3333, 0.0668], ["N", 0.8333, 0.6667, 0.0668], ["N", 0.8333, 0.1667, 0.0668], ["Ga", 0.0, 0.5, 0.1072], ["Ga", 0.1667, 0.8333, 0.1072], ["Ga", 0.0, 0.0, 0.1072], ["Ga", 0.1667, 0.3333, 0.1072], ["Ga", 0.3333, 0.6667, 0.1072], ["Ga", 0.3333, 0.1667, 0.1072], ["Ga", 0.5, 0.5, 0.1072], ["Ga", 0.6667, 0.8333, 0.1072], ["Ga", 0.5, 0.0, 0.1072], ["Ga", 0.6667, 0.3333, 0.1072], ["Ga", 0.8333, 0.6667, 0.1072], ["Ga", 0.8333, 0.1667, 0.1072], ["N", 0.1667, 0.6667, 0.1204], ["N", 0.3333, 1.0, 0.1204], ["N", 0.1667, 0.1667, 0.1204], ["N", 0.3333, 0.5, 0.1204], ["N", 0.5, 0.8333, 0.1204], ["N", 0.5, 0.3333, 0.1204], ["N", 0.6667, 0.6667, 0.1204], ["N", 0.8333, 1.0, 0.1204], ["N", 0.6667, 0.1667, 0.1204], ["N", 0.8333, 0.5, 0.1204], ["N", 0.0, 0.8333, 0.1204], ["N", 1.0, 0.3333, 0.1204], ["Ga", 0.1667, 0.6667, 0.1607], ["Ga", 0.3333, 1.0, 0.1607], ["Ga", 0.1667, 0.1667, 0.1607], ["Ga", 0.3333, 0.5, 0.1607], ["Ga", 0.5, 0.8333, 0.1607], ["Ga", 0.5, 0.3333, 0.1607], ["Ga", 0.6667, 0.6667, 0.1607], ["Ga", 0.8333, 1.0, 0.1607], ["Ga", 0.6667, 0.1667, 0.1607], ["Ga", 0.8333, 0.5, 0.1607], ["Ga", 0.0, 0.8333, 0.1607], ["Ga", 1.0, 0.3333, 0.1607], ["N", 0.0, 0.5, 0.1739], ["N", 0.1667, 0.8333, 0.1739], ["N", 0.0, 0.0, 0.1739], ["N", 0.1667, 0.3333, 0.1739], ["N", 0.3333, 0.6667, 0.1739], ["N", 0.3333, 0.1667, 0.1739], ["N", 0.5, 0.5, 0.1739], ["N", 0.6667, 0.8333, 0.1739], ["N", 0.5, 0.0, 0.1739], ["N", 0.6667, 0.3333, 0.1739], ["N", 0.8333, 0.6667, 0.1739], ["N", 0.8333, 0.1667, 0.1739], ["Ga", 0.0, 0.5, 0.2143], ["Ga", 0.1667, 0.8333, 0.2143], ["Ga", 0.0, 0.0, 0.2143], ["Ga", 0.1667, 0.3333, 0.2143], ["Ga", 0.3333, 0.6667, 0.2143], ["Ga", 0.3333, 0.1667, 0.2143], ["Ga", 0.5, 0.5, 0.2143], ["Ga", 0.6667, 0.8333, 0.2143], ["Ga", 0.5, 0.0, 0.2143], ["Ga", 0.6667, 0.3333, 0.2143], ["Ga", 0.8333, 0.6667, 0.2143], ["Ga", 0.8333, 0.1667, 0.2143], ["N", 0.1667, 0.6667, 0.2275], ["N", 0.3333, 1.0, 0.2275], ["N", 0.1667, 0.1667, 0.2275], ["N", 0.3333, 0.5, 0.2275], ["N", 0.5, 0.8333, 0.2275], ["N", 0.5, 0.3333, 0.2275], ["N", 0.6667, 0.6667, 0.2275], ["N", 0.8333, 1.0, 0.2275], ["N", 0.6667, 0.1667, 0.2275], ["N", 0.8333, 0.5, 0.2275], ["N", 0.0, 0.8333, 0.2275], ["N", 1.0, 0.3333, 0.2275], ["H", 0.3333, 1.0, 0.2486], ["H", 0.1667, 0.1667, 0.2486], ["H", 0.3333, 0.5, 0.2486], ["H", 0.5, 0.8333, 0.2486], ["H", 0.6667, 0.6667, 0.2486], ["H", 0.6667, 0.1667, 0.2486], ["H", 0.8333, 0.5, 0.2486], ["H", 0.0, 0.8333, 0.2486], ["H", 1.0, 0.3333, 0.2486], ["O", 0.9726, 0.9888, 0.6117], ["Si", 0.3586, 0.9012, 0.8326], ["Si", 0.8631, 0.7991, 0.7817], ["O", 0.9925, 0.86, 0.8043], ["O", 0.766, 0.5011, 0.8167], ["O", 0.0151, 0.8338, 0.6588], ["O", 0.8719, 0.9664, 0.6593], ["Si", 0.4308, 0.7852, 0.8855], ["O", 0.2879, 0.6, 0.6664], ["O", 0.1484, 0.726, 0.9329], ["O", 0.3436, 0.2461, 0.6963], ["O", 0.4347, 0.0953, 0.9718], ["O", 0.4932, 0.0313, 0.8175], ["O", 0.6351, 0.0527, 0.771], ["O", 0.039, 0.3656, 0.8064], ["O", 0.2537, 0.755, 0.7034], ["Si", 0.5875, 0.7458, 0.8109], ["Si", 0.8054, 0.9702, 0.9513], ["O", 0.6158, 0.4591, 0.9148], ["Mg", 0.317, 0.0347, 0.6386], ["O", 0.5611, 0.2583, 0.7168], ["Si", 0.0352, 0.4405, 0.7783], ["Si", 0.018, 0.9745, 0.6702], ["O", 0.6947, 0.9187, 0.6132], ["O", 0.0424, 0.9589, 0.8558], ["O", 0.1423, 0.2632, 0.7227], ["O", 0.868, 0.2007, 0.6125], ["Mg", 0.7825, 0.4875, 0.6492], ["O", 0.1848, 0.5791, 0.7744], ["Si", 0.7489, 0.1344, 0.9277], ["O", 0.3171, 0.1854, 0.615], ["O", 0.1838, 0.8496, 0.6198], ["O", 0.4484, 0.6683, 0.7912], ["O", 0.7691, 0.7465, 0.6243], ["Si", 0.7587, 0.5771, 0.9006], ["Si", 0.317, 0.332, 0.7214], ["O", 0.0832, 0.6462, 0.6612], ["O", 0.4399, 0.1007, 0.7578], ["Si", 0.981, 0.2784, 0.8876], ["O", 0.7889, 0.5129, 0.873], ["O", 0.7091, 0.7361, 0.7953], ["O", 0.8318, 0.401, 0.6767], ["Si", 0.6837, 0.7617, 0.8669], ["O", 0.2878, 0.5892, 0.9387], ["O", 0.2342, 0.9366, 0.8327], ["O", 0.9552, 0.997, 0.9617], ["Si", 0.065, 0.8622, 0.8333], ["O", 0.8943, 0.2249, 0.7052], ["O", 0.3077, 0.6198, 0.8849], ["Si", 0.783, 0.4992, 0.7832], ["O", 0.6488, 0.5417, 0.6622], ["O", 0.5743, 0.7886, 0.8878], ["O", 0.4223, 0.2427, 0.9341], ["O", 0.8511, 0.2553, 0.9078], ["Si", 0.6154, 0.1849, 0.6392], ["O", 0.5409, 0.5137, 0.6133], ["Mg", 0.4569, 0.5057, 0.6782], ["O", 0.7641, 0.9975, 0.9209], ["O", 0.39, 0.4912, 0.7142], ["Si", 0.0109, 0.3202, 0.6255], ["O", 0.7725, 0.1873, 0.8166], ["Si", 0.4509, 0.1901, 0.6916], ["Si", 0.9512, 0.0347, 0.8579], ["Si", 0.1723, 0.6155, 0.6842], ["O", 0.9728, 0.1294, 0.8305], ["O", 0.9031, 0.461, 0.7777], ["O", 0.7105, 0.1485, 0.6594], ["Si", 0.49, 0.9861, 0.7539], ["O", 0.5379, 0.6873, 0.6529], ["O", 0.5541, 0.6903, 0.8423], ["Si", 0.5113, 0.2646, 0.7493], ["O", 0.8787, 0.6057, 0.9236], ["O", 0.6004, 0.1278, 0.9296], ["O", 0.9876, 0.7218, 0.972], ["O", 0.1373, 0.2842, 0.6153], ["Si", 0.3962, 0.8963, 0.6957], ["O", 0.7386, 0.7089, 0.8956], ["Si", 0.3267, 0.7066, 0.7866], ["O", 0.9946, 0.3031, 0.6582], ["Si", 0.4132, 0.7248, 0.6486], ["O", 0.5, 0.0588, 0.6195], ["O", 0.3567, 0.0178, 0.688], ["O", 0.3466, 0.8005, 0.9705], ["Si", 0.0513, 0.7394, 0.6394], ["O", 0.8431, 0.6512, 0.7692], ["O", 0.0603, 0.4738, 0.6138], ["Si", 0.9315, 0.2498, 0.8275], ["O", 0.6758, 0.837, 0.9648], ["Mg", 0.0012, 0.0477, 0.7342], ["O", 0.3316, 0.3807, 0.6518], ["O", 0.1107, 0.3927, 0.9051], ["Si", 0.5343, 0.2056, 0.9474], ["O", 0.6628, 0.3352, 0.9632], ["O", 0.0009, 0.6985, 0.8424], ["O", 0.506, 0.9592, 0.721], ["Si", 0.6378, 0.0484, 0.8049], ["O", 0.3806, 0.2949, 0.7485], ["O", 0.4078, 0.8431, 0.9158], ["Si", 0.9942, 0.6275, 0.9455], ["O", 0.0101, 0.3383, 0.7524], ["O", 0.3745, 0.7263, 0.6172], ["Si", 0.4715, 0.4098, 0.9303], ["Si", 0.83, 0.6007, 0.8439], ["O", 0.7892, 0.9302, 0.862], ["O", 0.9513, 0.3231, 0.8578], ["Si", 0.2395, 0.2449, 0.6357], ["Si", 0.2711, 0.5072, 0.9091], ["O", 0.375, 0.8363, 0.7654], ["O", 0.4534, 0.8665, 0.6667], ["O", 0.0024, 0.145, 0.884], ["O", 0.3628, 0.4308, 0.9116], ["O", 0.2988, 0.7551, 0.8161], ["Si", 0.8261, 0.9177, 0.6277], ["O", 0.9846, 0.4921, 0.9609], ["O", 0.9214, 0.6335, 0.6195], ["O", 0.4053, 0.8767, 0.8629], ["O", 0.7759, 0.7084, 0.8466], ["O", 0.1573, 0.1008, 0.654], ["Si", 0.0406, 0.3363, 0.7204], ["Si", 0.6244, 0.6214, 0.6372], ["O", 0.802, 0.1253, 0.9615], ["O", 0.1003, 0.4845, 0.705], ["O", 0.8977, 0.9194, 0.7605], ["O", 0.4789, 0.4755, 0.9606], ["O", 0.6935, 0.3272, 0.6201], ["O", 0.6412, 0.9115, 0.8131], ["Si", 0.3006, 0.7435, 0.9386], ["Si", 0.8524, 0.2703, 0.6756], ["O", 0.5132, 0.2175, 0.6599], ["O", 0.6384, 0.3766, 0.7682], ["O", 0.0345, 0.9862, 0.7018]]}, "definitions": "The barrier for holes is the channel's valence edge less the insulator's, and that for electrons is the insulator's conduction edge less the channel's. By our own rule, the glass's valence edge passes over one filled level for every 20 anions, which in oxides usually puts it 0.2 to 0.7 eV under the highest, and with nitrogen can put it further. Its conduction edge passes over up to as many empty levels that are spread over fewer than ten atoms.", "run_times": ["r²SCAN and HSE06 on the channel's crystal (4 atoms): 11 s on 16 vCPUs (Intel Xeon).", "melt, quench and vibrations of the glass with PET-MAD, 6 runs (116 atoms): 1,085 to 1,237 s each on 4 vCPUs (Intel Xeon).", "r²SCAN relaxation of the glass in the DFT code, 6 runs (116 atoms): 180 to 485 s each on 16 vCPUs (AMD EPYC, Intel Xeon).", "levels of the glass in the DFT code, once with HSE06 and twice with dielectric-dependent PBE0, 6 runs (116 atoms): 208 to 313 s each on 16 vCPUs (AMD EPYC).", "melt and quench of the insulator on the channel with PET-MAD, 10 runs (299 atoms): 1,183 to 1,968 s each on 16 vCPUs (AMD EPYC).", "r²SCAN relaxation of the stack in the DFT code, 10 runs (389 atoms): 320 to 684 s each on 16 vCPUs (AMD EPYC)."]}